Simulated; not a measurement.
{"formula": "TlMn(SeO4)2", "space_group": "C2/m", "property": "orbital make-up of the electronic states", "method": {"name": "r²SCAN, with Löwdin's projections of the states", "program": "our DFT code", "known_error": "In our tests on 61 crystals, our DFT code and VASP agreed within 0.05 eV on a centre and 1 point on a share nine times in ten, but another choice of orbitals often changes a share by 10 to 60% of itself, and typically moves a centre by 0.1 eV, or by 0.3 for an early metal's d and 0.7 for a metal's p."}, "notes": ["Our DFT code projects the states on free atoms' orbitals, made orthogonal by Löwdin's method, and our own script averages over energy, so counts and shares are approximate.", "A shell's centre is the mean energy of the middle 80% of its filled states, over all its element's atoms, and its marks are the means around their 10% and 90% points. Its count includes its share of the bonds, so a formally empty shell has one too.", "What a shell has below the lowest energy that is counted, as in the 2s bands of N, O and F, is left out, so its count can be short.", "Energies are from the valence-band top, and states are counted down to −12 eV, or −17 for Tl 6s. A shell may have gaps between its marks, so its centre is a mean and needn't be a level. Weight in a distant band can pull a mark far out, and the centre too.", "The shares of the highest filled and the lowest empty state are means over any states that are degenerate with them. Those within 0.3 eV can differ, since a flatter band nearby can outweigh that state.", "The rest of the states lies in shells that aren't named, such as most elements' outer s, or in no orbital, as between the atoms. Most metals' empty p shells aren't projected on, so their neighbours' counts and shares take in part of that weight.", "These states are calculated without spin–orbit coupling, which would split Se 4p and Tl 6p.", "The remaining notes are on the crystal's structure and ground state.", "r²SCAN can choose the wrong magnetic order, or give one to a crystal that really has none."], "caution": "The crystal's structure or ground state is in some doubt; see the notes after the results.", "values": {"filled_shells": {"Tl 6s": {"electrons_per_atom": 2.0, "centre_eV": -2.74, "lower_mark_eV": -4.9, "upper_mark_eV": -1.2}, "Tl 6p": {"electrons_per_atom": 0.4, "centre_eV": -3.66, "lower_mark_eV": -7.6, "upper_mark_eV": -2.0}, "Mn 3d": {"electrons_per_atom": 4.9, "centre_eV": -3.08, "lower_mark_eV": -6.3, "upper_mark_eV": -0.6}, "Se 4p": {"electrons_per_atom": 1.4, "centre_eV": -6.63, "lower_mark_eV": -7.6, "upper_mark_eV": -3.8}, "O 2p": {"electrons_per_atom": 4.9, "centre_eV": -3.59, "lower_mark_eV": -7.5, "upper_mark_eV": -1.6}}, "shares_within_0.3_eV_of_the_valence_band_top_percent": {"Mn 3d": 53, "O 2p": 37, "Se 4p": 2, "Tl 6s": 1, "the rest": 7}, "shares_within_0.3_eV_of_the_conduction_band_bottom_percent": {"Mn 3d": 54, "O 2p": 33, "Se 4p": 2, "Tl 6p": 1, "the rest": 9}, "shares_of_the_highest_filled_state_percent": {"Mn 3d": 54, "O 2p": 38, "Se 4p": 1, "the rest": 7}, "shares_of_the_lowest_empty_state_percent": {"Mn 3d": 53, "O 2p": 32, "Se 4p": 3, "Tl 6p": 1, "the rest": 10}}, "structure": {"cell": {"a": 8.752, "b": 5.339, "c": 8.173, "beta": 92.56}, "sites": [["Tl", "2a", 0, 0, 0], ["Mn", "2c", 0, 0, 0.5], ["Se", "4i", 0.3706, 0, 0.6877], ["O", "4i", 0.2408, 0, 0.5396], ["O", "4i", 0.3135, 0, 0.8733], ["O", "8j", 0.0141, 0.2497, 0.3292]], "relaxed_in": "r²SCAN", "starting_structure": "a calculated one from the Alexandria database"}, "ground_state": {"method": "r²SCAN", "program": "our DFT code", "energy_above_hull_meV_per_atom": 68, "magnetic_order": "antiferromagnetic"}, "notes_on_the_results": {"notes": ["The remaining notes are on the crystal's structure and ground state.", "Without a U, the gap in r²SCAN of a compound with moments on an open d shell can be several times too narrow."]}, "run_times": {"this_property": ["Our DFT code, r²SCAN single point with density of states (24 atoms, 144 k-points, 847-point k-mesh for the density of states, spin-polarised): 6.2 min on 16 vCPUs (Intel Xeon)."]}}